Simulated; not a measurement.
{"formula": "NiGa2O4", "space_group": "Imma", "property": "magnetic ground state among collinear orders", "method": {"name": "r²SCAN+U (U = 2.4 eV on Ni)", "program": "dft", "known_error": "On oxides and halides with a U in our tests, it told rightly whether a magnet has a net moment or is an antiferromagnet in 158 of 184, missed measured ordered moments by 0.3 μB on average, and gave an order to 10 of 11 that really have none."}, "notes": ["The moments are spins alone, and a site's is that within a sphere whose radius is about 0.4 of its atom's shortest bond.", "A label such as O1 counts that element's sites, in the structure's order.", "In our tests on oxides of divalent Mn or Ni, the gap in r²SCAN with a U was mostly too narrow, by up to 1.8 eV."], "caution": "Some of these results are doubtful; see the notes after them.", "structure": {"cell": {"a": 5.79, "b": 5.909, "c": 8.256}, "sites": [["Ni", "4c", 0.25, 0.25, 0.25], ["Ga", "4a", 0, 0, 0], ["Ga", "4e", 0, 0.25, 0.6328], ["O", "8h", 0, 0.0066, 0.237], ["O", "8i", 0.2351, 0.25, 0.0005]], "relaxed_in": "r²SCAN+U (U = 2.4 eV on Ni)", "starting_structure": "a calculated one from the Materials Project"}, "values": {"magnetic_order": "antiferromagnetic", "kind_of_order_is_decided_in_this_method": true, "net_moment_μB_per_formula_unit": 0.0, "site_moments_μB": {"Ni": [1.69, -1.69], "O1": [0.08, -0.08], "O2": [0.04, -0.04]}, "list_of_orders": [{"order": "the ground state's order (spins opposed in none of the Ni–Ni pairs at 2.90 Å, all at 5.08 Å and none at 5.91 Å)", "energy_meV_per_magnetic_atom": -6.3}, {"order": "spins opposed in none of the Ni–Ni pairs at 2.90 Å, half at 5.08 Å and all at 5.91 Å", "energy_meV_per_magnetic_atom": -4.9}, {"order": "spins opposed in half of the Ni–Ni pairs at 2.90 Å, half at 5.08 Å and all at 5.91 Å", "energy_meV_per_magnetic_atom": -3.7}, {"order": "spins opposed in half of the Ni–Ni pairs at 2.90 Å, half at 5.08 Å and none at 5.91 Å", "energy_meV_per_magnetic_atom": -1.8}, {"order": "spins opposed in all of the Ni–Ni pairs at 2.90 Å, none at 5.08 Å and none at 5.91 Å", "energy_meV_per_magnetic_atom": -1.4}, {"order": "parallel spins", "energy_meV_per_magnetic_atom": 0}]}, "ground_state": {"method": "r²SCAN+U", "program": "dft", "energy_above_hull_meV_per_atom": 6}, "notes_on_the_results": {"notes": ["By their coarse meshes of k-points, the list's energies can be several meV off.", "The crystal lies 6 meV per atom above another structure of this formula, one from OQMD in space group P4_122.", "Spins are parallel out to 2.90 Å, and opposed in all of the Ni–Ni pairs at 5.08 Å and in none at 5.79 Å. The spins form alternating (001) layers, 4.1 Å apart.", "This is the lowest state found from ten collinear starts. The list's distances and energies, per Ni, are from rougher runs with fewer k-points, on the structure relaxed from parallel spins. With the full k-points, and relaxed only where that promised a gain, this state lies 6.2 meV per Ni below parallel spins. The list leaves out further states, from +0.4 up."]}}